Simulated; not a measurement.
{"formula": "HfNbGa2", "space_group": "Amm2", "property": "relaxed structure and formation energy", "method": {"name": "r²SCAN", "program": "dft", "known_error": "On alloys and other crystals with few anions or none in our tests, it missed measured formation enthalpies by 0.05 eV per atom and volumes by 1.5% on average. Its competing phases and elements may have used any of our builds. Put on one zero, their energies agreed within 0.13 meV per atom in nine of ten, but about one magnetic run in fifty ended in another state."}, "notes": ["A learned potential took the relaxation's first steps, and DFT finished it. No distortion of lower symmetry was looked for, except any that an order of spins or orbitals brings, so the crystal may be unstable against one.", "The values with spin–orbit coupling rest on a further run, with no atom moved. All the others leave it out.", "The hull is built from a list of measured and predicted phases of these elements, in the same method. Most of those were relaxed by a learned potential and then loosely by DFT, which in a few left the potential's cell as it was.", "In our tests the cohesive energies of 22 transition metals missed by 0.4 eV per atom on average, and a compound carries its elements' errors in proportion.", "The states at the Fermi level are averaged over about 0.1 eV.", "A label such as Ga1 counts that element's sites, in the structure's order.", "The formation energy is relative to hcp Hf, bcc Nb and α-Ga.", "Our list of phases has no other structure of this formula, so none was compared."], "structure": {"cell": {"a": 3.792, "b": 3.65, "c": 10.041}, "sites": [["Hf", "2a", 0, 0, 0], ["Nb", "2b", 0.5, 0, 0.3037], ["Ga", "2a", 0, 0, 0.7331], ["Ga", "2b", 0.5, 0, 0.5759]], "relaxed_in": "r²SCAN", "before_relaxation": {"source": "a calculated one from the Alexandria database", "space_group": "Amm2", "cell": {"a": 3.829, "b": 3.661, "c": 10.102}, "sites": [["Hf", "2a", 0, 0, 0], ["Nb", "2b", 0.5, 0, 0.3039], ["Ga", "2a", 0, 0, 0.7337], ["Ga", "2b", 0.5, 0, 0.5752]]}}, "values": {"formation_energy_eV_per_atom": -0.508, "energy_above_hull_meV_per_atom": 16, "cohesive_energy_eV_per_atom": 5.13, "band_gap_eV": 0.0, "states_at_fermi_level_per_eV_per_atom": 0.49, "unenhanced_sommerfeld_coefficient_mJ_per_K2_per_mol_of_atoms": 1.15, "density_g_per_cm3": 9.82, "volume_Å3_per_atom": 17.37, "magnetic_order": "none", "formation_energy_with_spin_orbit_eV_per_atom": -0.509, "band_gap_with_spin_orbit_eV": 0.0, "states_at_fermi_level_with_spin_orbit_per_eV_per_atom": 0.49, "dimensions_of_bonding": 3, "is_polar": true, "nearest_neighbours_Å": {"Ga–Ga": 2.47, "Hf–Ga": 2.68, "Nb–Ga": 2.73}, "neighbours": {"Hf": "7 Ga (1 at 2.68, 4 at 2.74 and 2 at 2.97 Å), 6 Nb (4 at 3.29 and 2 at 3.59 Å) and 2 Hf at 3.65 Å", "Nb": "7 Ga (5 at 2.73 and 2 at 2.93 Å) and 6 Hf (4 at 3.29 and 2 at 3.59 Å)", "Ga1": "2 Ga at 2.47 Å, 3 Hf (1 at 2.68 and 2 at 2.97 Å) and 4 Nb at 2.73 Å", "Ga2": "2 Ga at 2.47 Å (100° apart), 3 Nb (1 at 2.73 and 2 at 2.93 Å) and 4 Hf at 2.74 Å"}, "shortest_distances_of_other_pairs_Å": {"Nb–Nb": 3.65}, "lowest_mixture_of_other_formulas": [{"formula": "Hf2Ga3", "space_group": "Fdd2", "share_of_atoms": 0.417, "formation_energy_eV_per_atom": -0.561, "structure_is_from": "the Materials Project"}, {"formula": "Hf2Nb3Ga4", "space_group": "P2_1/c", "share_of_atoms": 0.375, "formation_energy_eV_per_atom": -0.523, "structure_is_from": "Alexandria"}, {"formula": "Nb3Ga2", "space_group": "P4/mbm", "share_of_atoms": 0.208, "formation_energy_eV_per_atom": -0.449, "structure_is_from": "the Materials Project"}], "energy_above_that_mixture_meV_per_atom": 16}, "notes_on_the_results": {"notes": ["No lower state came from starting with parallel or opposed spins."]}, "run_times": {"relaxation_and_ground_state": ["The learned potential PET-MAD, first guess at the structure, which DFT may not use (4 atoms): 16 s on 4 vCPUs (Intel Xeon).", "r²SCAN single point, 10 runs: from 9 s (4 atoms, 144 k-points, spin-polarised) to 33 s (8 atoms, 240 k-points, spin-polarised, light settings) on 4 vCPUs (AMD EPYC), summing to 2.6 min.", "r²SCAN single point, 2 runs (8 atoms, 270 k-points, spin-polarised, light settings): 14 to 16 s each on 16 vCPUs (AMD EPYC).", "r²SCAN relaxation (4 atoms, 560 k-points, 6 steps): 19 s on 4 vCPUs (AMD EPYC).", "r²SCAN relaxation (4 atoms, 3,240 k-points, 4 steps): 23 s on 16 vCPUs (AMD EPYC).", "r²SCAN single point with band energies (4 atoms, 672 k-points, bands at 491 k-points): 26 s on 4 vCPUs (AMD EPYC).", "r²SCAN single point with density of states (4 atoms, 1,944 k-points): 36 s on 4 vCPUs (AMD EPYC).", "r²SCAN+SOC single point with density of states (4 atoms, 1,944 k-points): 37 s on 16 vCPUs (AMD EPYC).", "Together these used 41 vCPU-minutes."]}}